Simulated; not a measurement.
{"material": "amorphous SiO₂/largely crystalline HfO₂ with an oxide layer of 50% Gd and 50% Yb", "family": "dipole layers between amorphous silica and largely crystalline hafnia", "design": {"dopant": "Gd", "codopant": "Yb", "share": 50}, "added_cations_1e14_per_cm2": {"Gd": 3.63, "Yb": 3.63}, "method": "Learned potentials made this structure. NEP89 quenched the two films, and PET-MAD relaxed them, and then, with every mass set to 25 u, melted the middle of the stack at 5000 K, held it at 3200 K for 4.5 ps, cooled it to 1400 K in 9 ps and then to 100 K, and relaxed it. r²SCAN in VASP at 420 eV (PAW, Γ point, dipole correction) then relaxed it for up to 12 steps, towards 0.12 eV/Å. Atoms tagged 0 stayed where the potentials put them, and those tagged 2 moved as one body. A threshold shift is the vacuum step of a blank, which is the same stack with a layer of HfO₂, less this stack's. The learned potential is poor for open 4f shells, so it melted Y in place of Gd, and only the DFT relaxation tells the two apart. There Gd is trivalent, with its 4f electrons held in the core, so their levels are left out of the gap. The learned potential is poor for open 4f shells, so it melted Lu in place of Yb, and only the DFT relaxation tells the two apart. There Yb is trivalent, with its 4f electrons held in the core, so their levels are left out of the gap. Our DFT code has no PAW file of Eu, Gd or Yb with 4f in the core, so VASP calculated these cells. The undoped ones are our DFT code's.", "check_against_measurements": "This method missed its check: for six elements, differences between mean shifts were 0.32 V off, where 0.25 was allowed and predicting no change gives 0.44. That supports a large change's direction, and not its size. The other quantities are unchecked. Measured with Gd alone, in other stacks: about −0.35 V from a cap of unknown dose, though +0.11 V without the gate's silicon overlayer (Caraveo-Frescas et al., Applied Physics Letters, 2012). No measured shift was compared for Yb.", "limits": "There is no silicon channel, gate metal or fixed charge, and the layer was put at the interface by hand. The potentials have no explicit long-range electrostatics. PET-MAD's energies favour large dipoles more than r²SCAN's do, so it probably exaggerates differences between layers. The slab's free faces can set its gap. The melt's height is fixed by an assumed volume for each oxide, which the added thickness mostly repeats.", "note": "This is one small glass. Its step scatters from glass to glass by 0.6 to 1.2 V, depending on the layer, so only the mean of many is a prediction. A state's shares are of its weight inside VASP's PAW spheres, and another division would give other shares.", "zero_of_the_shifts": "The blank only adds HfO₂ to HfO₂, which should shift nothing, yet its vacuum step lies 0.26 ± 0.05 V from that of the stack with no layer, for an unknown cause. So the zero of these shifts is unsure by about that much, and those from the blank were mostly more negative than the measured ones.", "threshold_shift_of_all_cells_V": {"mean": -0.424, "standard_error": 0.083, "cells": 128, "mean_from_the_stack_with_no_layer": -0.159}, "r2SCAN": {"vacuum_step_hafnia_less_silica_eV": -1.47, "slab_gap_eV": 3.652, "highest_filled_state_shares": {"Si": 0.0, "O": 0.91, "Hf": 0.03, "Gd": 0.02, "Yb": 0.03}, "lowest_empty_state_shares": {"Si": 0.0, "O": 0.15, "Hf": 0.85, "Gd": 0.0, "Yb": 0.0}, "threshold_shift_V": 0.849, "largest_force_left_eV_per_angstrom": 0.128, "dopants": {"Gd": {"effective_coordination_number": 5.74, "oxygen_bond_angstrom": 2.308, "share_of_its_oxygens_on_Si": 0.7, "share_of_its_oxygens_on_Hf": 0.35}, "Yb": {"effective_coordination_number": 5.44, "oxygen_bond_angstrom": 2.211, "share_of_its_oxygens_on_Si": 0.65, "share_of_its_oxygens_on_Hf": 0.35}}, "Si_O_Si_bridges": 39, "oxygens_on_one_Si": 18, "O_O_bonds": 0}, "structure_from_the_learned_potentials": {"cell_angstrom": [10.5, 10.5, 29.0], "elements": "Si O O Si Si O O O O Si O O O Si O Si O Si O O O O Si O Si Si Si Si O O Si O O O Si Si Si Si O O O O Si O O O Si O O O O O O O O Si O O O O O O O O O Si O Si O Si O Si O O O Hf O O Hf O Hf Hf Hf O O Hf Hf O Hf O O O Hf O Hf O O O O O Hf Hf O O Hf O Hf O O O O O O Hf Hf O O Hf O O O O O Hf O Hf O O O Hf O Hf O O O Hf Hf O O Hf O O O O O Gd Gd O Yb Gd O Yb O Gd O Yb O O O O O O Yb O", "tags": "01111010111010101101110001110011001101001000010100111111110111100010000121221121212121122221121111212221221111211112212212112222221221121211212111111111111111111111", "positions_angstrom": [[6.169, 8.598, 8.435], [8.876, 8.802, 13.98], [9.71, 3.012, 9.866], [8.432, 9.507, 9.984], [7.506, 5.334, 12.001], [3.147, 6.063, 6.676], [3.126, 5.32, 14.219], [7.966, 6.501, 5.932], [5.617, 8.034, 9.806], [7.17, 0.504, 12.472], [7.797, 4.138, 15.06], [3.481, 0.656, 8.095], [5.29, 2.633, 14.2], [1.668, 5.991, 7.366], [6.134, 4.559, 12.377], [1.436, 3.488, 6.067], [3.028, 9.863, 13.568], [1.951, 0.464, 13.036], [7.749, 8.847, 8.626], [0.798, 3.758, 11.982], [4.859, 1.124, 10.13], [10.107, 5.579, 10.415], [9.06, 3.06, 6.412], [9.16, 4.525, 7.057], [2.323, 1.757, 8.283], [10.022, 4.059, 11.099], [5.593, 3.046, 12.649], [2.325, 6.961, 10.386], [2.502, 4.258, 5.054], [5.231, 5.897, 5.276], [8.979, 6.605, 9.848], [1.386, 6.952, 11.705], [0.892, 1.212, 8.805], [1.892, 6.64, 8.846], [4.547, 7.624, 10.89], [9.338, 4.484, 15.199], [6.396, 6.218, 6.42], [9.607, 10.283, 14.047], [6.425, 4.864, 7.357], [9.197, 1.808, 7.446], [3.764, 6.166, 10.685], [5.918, 7.503, 7.275], [6.14, 3.351, 6.78], [2.119, 2.193, 6.731], [5.834, 2.175, 7.849], [2.874, 2.693, 9.515], [3.899, 4.96, 5.703], [5.049, 7.784, 12.392], [10.445, 3.09, 5.472], [4.702, 3.563, 6.031], [5.699, 3.614, 20.303], [2.473, 0.983, 11.562], [3.116, 8.434, 10.594], [8.686, 4.208, 12.027], [7.581, 5.999, 10.455], [3.564, 1.918, 10.794], [4.152, 2.951, 11.884], [9.199, 0.362, 9.591], [7.493, 2.953, 5.897], [4.054, 9.182, 18.362], [6.066, 10.276, 13.411], [9.252, 8.125, 10.533], [10.22, 5.56, 14.292], [9.209, 6.753, 8.264], [0.376, 6.528, 6.445], [5.028, 0.92, 8.514], [7.459, 9.967, 11.208], [9.854, 1.72, 8.928], [5.696, 10.062, 8.014], [9.309, 6.097, 6.815], [1.32, 4.409, 7.426], [3.843, 5.893, 15.587], [7.424, 10.202, 22.129], [4.002, 3.494, 18.357], [2.17, 2.466, 23.894], [5.674, 3.838, 22.419], [7.262, 3.563, 18.185], [7.301, 6.028, 18.338], [3.926, 6.422, 23.522], [2.143, 8.529, 20.168], [2.174, 3.836, 22.421], [5.916, 10.222, 17.748], [9.173, 9.088, 22.422], [5.586, 1.098, 19.556], [5.677, 5.276, 23.945], [7.373, 2.165, 19.692], [0.322, 7.494, 19.821], [7.422, 7.676, 21.937], [0.426, 6.423, 23.522], [0.421, 7.675, 21.937], [9.174, 7.718, 23.895], [5.695, 6.403, 20.174], [2.141, 9.985, 18.295], [5.676, 0.026, 23.944], [2.198, 4.534, 18.006], [5.775, 8.867, 20.313], [7.686, 0.882, 18.034], [9.135, 3.563, 20.221], [2.171, 7.716, 23.897], [2.581, 0.268, 16.594], [2.173, 9.087, 22.423], [7.426, 6.423, 23.521], [3.919, 7.675, 21.938], [7.544, 8.854, 18.22], [0.424, 1.174, 23.519], [0.424, 10.201, 22.131], [0.427, 2.207, 19.787], [5.798, 9.461, 15.94], [2.384, 0.969, 19.66], [0.294, 3.416, 18.219], [0.42, 2.425, 21.935], [0.392, 8.656, 18.062], [2.104, 3.533, 20.213], [9.061, 4.881, 18.597], [7.384, 7.523, 19.78], [9.174, 0.026, 23.945], [3.917, 2.425, 21.936], [5.5, 5.0, 18.736], [0.426, 4.952, 22.132], [2.175, 0.025, 23.946], [2.516, 6.179, 16.574], [5.671, 2.468, 23.89], [0.686, 5.967, 18.583], [4.106, 7.736, 19.843], [2.177, 5.275, 23.946], [3.924, 1.174, 23.52], [9.171, 2.468, 23.891], [3.924, 4.951, 22.132], [5.672, 7.717, 23.893], [9.174, 3.839, 22.419], [0.379, 0.758, 18.2], [7.425, 1.174, 23.518], [3.923, 10.201, 22.132], [9.149, 1.042, 20.055], [2.058, 1.702, 14.116], [5.673, 9.089, 22.421], [3.96, 2.246, 19.874], [7.419, 2.427, 21.934], [2.139, 3.552, 16.31], [9.166, 10.151, 18.567], [9.175, 5.276, 23.945], [9.252, 8.867, 20.221], [7.425, 4.954, 22.129], [3.637, 6.008, 18.894], [9.517, 5.32, 16.643], [2.92, 7.643, 13.372], [4.44, 0.529, 14.963], [6.636, 1.967, 12.023], [10.019, 7.262, 12.95], [6.449, 8.197, 14.112], [4.506, 7.263, 15.016], [0.903, 1.72, 16.209], [5.37, 1.41, 16.746], [0.511, 6.999, 16.265], [1.03, 7.811, 14.402], [1.573, 3.852, 13.947], [8.532, 0.774, 13.312], [0.439, 10.33, 13.018], [10.017, 0.184, 15.541], [9.125, 6.346, 20.024], [10.271, 3.171, 15.074], [7.809, 6.576, 12.996], [6.19, 3.286, 16.044], [4.977, 5.05, 16.467]]}, "structure_after_r2SCAN": {"cell_angstrom": [10.5, 10.5, 29.0], "elements": "Si O O Si Si O O O O Si O O O Si O Si O Si O O O O Si O Si Si Si Si O O Si O O O Si Si Si Si O O O O Si O O O Si O O O O O O O O Si O O O O O O O O O Si O Si O Si O Si O O O Hf O O Hf O Hf Hf Hf O O Hf Hf O Hf O O O Hf O Hf O O O O O Hf Hf O O Hf O Hf O O O O O O Hf Hf O O Hf O O O O O Hf O Hf O O O Hf O Hf O O O Hf Hf O O Hf O O O O O Gd Gd O Yb Gd O Yb O Gd O Yb O O O O O O Yb O", "tags": "01111010111010101101110001110011001101001000010100111111110111100010000121221121212121122221121111212221221111211112212212112222221221121211212111111111111111111111", "positions_angstrom": [[6.169, 8.598, 8.435], [8.998, 8.824, 13.914], [9.719, 3.032, 9.824], [8.467, 9.496, 9.958], [7.608, 5.314, 11.982], [3.147, 6.063, 6.676], [3.386, 5.355, 14.038], [7.966, 6.501, 5.932], [5.674, 7.989, 9.788], [7.228, 0.526, 12.416], [7.994, 4.09, 14.85], [3.481, 0.656, 8.095], [5.42, 2.64, 14.115], [1.668, 5.991, 7.366], [6.212, 4.572, 12.316], [1.436, 3.488, 6.067], [3.106, 9.916, 13.427], [2.017, 0.517, 12.952], [7.749, 8.847, 8.626], [0.915, 3.732, 11.85], [4.87, 1.138, 10.122], [10.145, 5.588, 10.397], [9.06, 3.06, 6.412], [9.16, 4.525, 7.057], [2.323, 1.757, 8.283], [10.095, 4.056, 11.049], [5.672, 3.062, 12.564], [2.41, 6.871, 10.361], [2.502, 4.258, 5.054], [5.231, 5.897, 5.276], [9.009, 6.602, 9.839], [1.474, 6.843, 11.669], [0.892, 1.212, 8.805], [1.892, 6.64, 8.846], [4.666, 7.46, 10.861], [9.538, 4.448, 14.969], [6.396, 6.218, 6.42], [9.663, 10.323, 14.039], [6.425, 4.864, 7.357], [9.197, 1.808, 7.446], [3.851, 6.044, 10.554], [5.918, 7.503, 7.275], [6.14, 3.351, 6.78], [2.119, 2.193, 6.731], [5.834, 2.175, 7.849], [2.909, 2.735, 9.462], [3.899, 4.96, 5.703], [5.229, 7.599, 12.33], [10.445, 3.09, 5.472], [4.702, 3.563, 6.031], [5.996, 3.657, 20.018], [2.466, 1.029, 11.461], [3.231, 8.318, 10.68], [8.768, 4.168, 11.99], [7.622, 5.988, 10.444], [3.585, 1.965, 10.749], [4.197, 2.979, 11.849], [9.22, 0.357, 9.576], [7.493, 2.953, 5.897], [4.314, 9.216, 18.11], [6.105, 10.275, 13.295], [9.304, 8.125, 10.508], [10.429, 5.543, 14.091], [9.209, 6.753, 8.264], [0.376, 6.528, 6.445], [5.028, 0.92, 8.514], [7.526, 9.957, 11.195], [9.854, 1.72, 8.928], [5.696, 10.062, 8.014], [9.309, 6.097, 6.815], [1.32, 4.409, 7.426], [4.071, 5.936, 15.411], [7.74, 10.217, 21.81], [4.326, 3.535, 18.073], [2.486, 2.481, 23.576], [5.991, 3.853, 22.101], [7.57, 3.581, 17.939], [7.583, 6.05, 18.072], [4.242, 6.436, 23.204], [2.433, 8.549, 19.887], [2.49, 3.851, 22.103], [6.193, 10.226, 17.593], [9.49, 9.103, 22.103], [5.906, 1.127, 19.382], [5.993, 5.291, 23.627], [7.685, 2.173, 19.427], [0.597, 7.509, 19.541], [7.739, 7.691, 21.619], [0.742, 6.438, 23.204], [0.737, 7.69, 21.619], [9.49, 7.732, 23.577], [5.99, 6.464, 19.886], [2.41, 9.984, 18.06], [5.992, 0.041, 23.626], [2.482, 4.533, 17.793], [6.085, 8.909, 19.981], [7.942, 0.901, 17.794], [9.443, 3.576, 19.955], [2.487, 7.731, 23.579], [2.762, 0.268, 16.356], [2.489, 9.102, 22.105], [7.742, 6.438, 23.203], [4.235, 7.69, 21.62], [7.864, 8.862, 17.927], [0.74, 1.188, 23.201], [0.74, 10.216, 21.813], [0.729, 2.189, 19.513], [6.026, 9.488, 15.816], [2.712, 1.004, 19.379], [0.562, 3.37, 17.944], [0.736, 2.439, 21.617], [0.686, 8.64, 17.798], [2.415, 3.558, 19.911], [9.332, 4.878, 18.359], [7.69, 7.552, 19.476], [9.49, 0.041, 23.627], [4.234, 2.439, 21.618], [5.787, 5.054, 18.486], [0.742, 4.967, 21.814], [2.491, 0.04, 23.627], [2.734, 6.15, 16.394], [5.988, 2.483, 23.572], [0.947, 5.923, 18.379], [4.397, 7.762, 19.551], [2.493, 5.29, 23.628], [4.241, 1.189, 23.202], [9.487, 2.483, 23.573], [4.24, 4.966, 21.813], [5.988, 7.732, 23.575], [9.49, 3.853, 22.101], [0.697, 0.74, 18.0], [7.741, 1.189, 23.2], [4.24, 10.215, 21.813], [9.448, 1.063, 19.743], [2.201, 1.756, 14.006], [5.99, 9.103, 22.102], [4.287, 2.264, 19.566], [7.736, 2.442, 21.616], [2.404, 3.55, 16.105], [9.449, 10.181, 18.214], [9.491, 5.291, 23.627], [9.56, 8.901, 19.913], [7.741, 4.968, 21.811], [3.919, 6.03, 18.656], [9.724, 5.265, 16.419], [3.044, 7.717, 13.256], [4.568, 0.548, 14.861], [6.707, 1.983, 11.918], [10.125, 7.284, 12.825], [6.61, 8.194, 14.025], [4.613, 7.39, 14.944], [1.106, 1.777, 16.048], [5.575, 1.409, 16.654], [0.709, 6.972, 16.083], [1.122, 7.88, 14.245], [1.81, 3.907, 13.759], [8.56, 0.802, 13.313], [0.489, 10.434, 13.017], [10.052, 0.209, 15.565], [9.402, 6.383, 19.737], [10.499, 3.159, 14.85], [7.989, 6.543, 12.96], [6.401, 3.276, 15.904], [5.26, 5.131, 16.245]]}, "run_times": ["melt and quench of 2 cells with the learned potential PET-MAD, 64 runs (164 atoms): 2,868 to 4,470 s each on 4 vCPUs (AMD EPYC, Intel Xeon).", "r²SCAN relaxation in VASP, 128 runs (164 atoms): 917 to 5,126 s each on 16 vCPUs (AMD EPYC, Intel Xeon).", "HSE06 single point in VASP, 4 runs (164 atoms): 1,371 to 2,022 s each on 16 vCPUs (AMD EPYC, Intel Xeon)."]}